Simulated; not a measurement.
{"formula": "Hf3Ni4Bi4", "space_group": "I-42m", "property": "point defect", "of": {"defect": "N on Bi's site", "site": ["Bi", "4c", 0, 0.5, 0]}, "method": {"name": "HSE06 supercell at one k-point, with the atoms held where r²SCAN left them after a search in PBEsol, and corrected for its size", "program": "VASP 6.6.1, with our DFT code for the band gap and the permittivities, our DFT code for the step to the valence-band top, and pydefect 0.10.1 for the correction", "known_error": "This sort of defect wasn't checked systematically, but donors' levels deeper than 0.1 eV were 0.3 eV from measured ones on average, and anion vacancies' 0.5 eV. Any check of this hybrid's levels against measurement, here or in the notes, used r²SCAN's step from the supercell's highest filled level to the valence-band top. None was repeated with the hybrid's own step, which is used here. That step is calculated in our DFT code, and is taken to be the same in VASP."}, "notes": ["This method has missed carriers that trap themselves on low-spin Co in its oxides, so it may miss one on Ni here, and a level near a band edge may in truth be deeper.", "An electron that might trap itself beside it wasn't sought. Only the nearest neighbours are listed, so longer bonds may be left out.", "The remaining notes are on the crystal's structure and ground state.", "Without spin–orbit coupling, the gap in r²SCAN of a compound of Pb, Bi or Po can be far wider than the real one, as it is in PbTe and Bi₂Te₃."], "caution": "Some of these results are doubtful; see the notes after them.", "structure": {"cell": {"a": 6.18, "c": 12.161}, "sites": [["Hf", "2a", 0, 0, 0], ["Hf", "4d", 0, 0.5, 0.25], ["Ni", "8i", 0.2339, 0.2339, 0.1305], ["Bi", "4c", 0, 0.5, 0], ["Bi", "4e", 0, 0, 0.2686]], "relaxed_in": "r²SCAN", "starting_structure": "a calculated one from the Open Quantum Materials Database"}, "values": {"host_band_gap_eV": 0.56, "stable_charges": [0, -1, -2], "further_charges_may_be_stable": true, "transition_levels": [{"charges": "0/-1", "above_valence_band_eV": null, "below_conduction_band_eV": null}, {"charges": "-1/-2", "above_valence_band_eV": 0.26, "below_conduction_band_eV": 0.3}]}, "ground_state": {"method": "r²SCAN", "program": "our DFT code", "energy_above_hull_meV_per_atom": 0, "magnetic_order": "none"}, "notes_on_the_results": {"notes": ["Charges from +2 to −4 were calculated, in a supercell of 55 atoms whose images lie 11.5 Å apart. There, at one mean-value k-point, away from Γ, VASP relaxed 33 defect structures with PBEsol, and then, with r²SCAN, the best at each charge that the defect held. A relaxation stops, often at its first step in the second functional, once it is predicted to gain under 4 meV more in the first or 8 meV in the second, and that gain is counted. One that runs out of steps may have up to 50 meV left. The size correction (after Kumagai and Oba) uses a static permittivity of 24 to 25 by axis. Of two sites it is on the one that is lowest at a charge of 0, by 0.07 eV in PBEsol. Its other charges were started only there, and on another site its levels may differ.", "VASP then ran HSE06 on eight of the defect's structures and on the perfect cell, with the atoms held. Those are the states that were stable in r²SCAN or might become so, and the hybrid hasn't tested any other charge. The valence-band top is the perfect cell's highest level, moved by HSE06's own step from its k-point to the true top, and the gap of 0.6 eV is HSE06's by our DFT code. These values leave out spin–orbit coupling, which hardly changes the ground state's gap. The step from the perfect cell's highest filled level to the valence-band top is 0.47 eV, by two HSE06 runs in our DFT code on r²SCAN's structures: the perfect supercell at its one k-point, and the crystal's own cell on a k-mesh. Having only one k-point shifts that level, usually downwards through the exact exchange, and counting the step from it cancels that error.", "As the Fermi level rises through the gap, the defect's charge goes from 0 to −1, then −2. (0/−1) isn't settled: at a charge of 0, a further hole may well be held like the one before it, but this method can't show by how much. (−1/−2) lies 0.26 eV above the valence-band top and 0.30 eV below the conduction-band bottom. It isn't known whether the defect can turn positive.", "Counting from the valence-band top, the study from r²SCAN's energies, in the same gap, has (0/−1) not settled; (−1/−2) at 0.17 eV.", "At a charge of −1, with one unpaired electron and 79% of the atoms' spin on one Ni, it has 1 Ni at 1.93 Å and 3 Hf at 1.95 to 2.20 Å, where Bi had 4 Ni at 2.70 Å and 4 Hf at 3.04 to 3.09 Å (of which 1 Hf is now 4.23 Å away and 3 Ni are now 3.04 to 3.63 Å away), and lies 1.2 Å off the site, and one Hf atom has moved 2.6 Å towards the defect's site. At a charge of −2, it has 1 Ni at 1.94 Å and 3 Hf at 1.95 to 2.20 Å, where Bi had 4 Ni at 2.70 Å and 4 Hf at 3.04 to 3.09 Å (of which 1 Hf is now 4.23 Å away and 3 Ni are now 3.03 to 3.62 Å away), and lies 1.2 Å off the site, and one Hf atom has moved 2.6 Å towards the defect's site.", "At a charge of −1, HSE06 leaves a force of 0.9 eV/Å, net of any in the perfect cell, on an atom, so that state might gain up to some tenths of an eV by relaxing.", "These further numbers aren't settled. Another state at a charge of 0 isn't counted, since a carrier has a wide orbital, which in so small a cell gains too much by exchange with itself. If it is counted, then by HSE06's own states, at +2, +1, 0, −1, −2, −3 and −4, (0/−1) lies 0.11 eV inside the valence band. The energy of so spread a hole depends on the cell. At its one k-point, the perfect crystal's highest filled level lies 0.47 eV below the valence-band top, and the hole gains up to 0.11 eV by exchange with itself.", "At least one of VASP's SCFs in the hybrid diverged. Our script discards such an SCF and tries again, with gentler mixing or else by direct minimisation (ALGO = All), which the inputs here may not show. A retry can fail too, or end in an electronic state that isn't the lowest."]}, "run_times": {"this_property": ["Our DFT code, r²SCAN single point (11 atoms, 36 k-points): 15 s on 4 vCPUs (Intel Xeon).", "Our DFT code, HSE06 single point with band energies (11 atoms, 75 k-points, bands at 8 k-points): 2.6 min on 16 vCPUs (AMD EPYC).", "Our DFT code, r²SCAN single point with band energies (11 atoms, 75 k-points, bands at 4 k-points): 20 s on 4 vCPUs (Intel Xeon).", "Our DFT code, r²SCAN DFPT Γ-point phonons, permittivity and Born charges with their ground state (11 atoms, 5×5×5 k-mesh, 7×7×7 k-mesh for the density and further k-points of its own for the field's response): 3.6 min on 16 vCPUs (Intel Xeon).", "pydefect, finite-size charge corrections, 40 runs: 1 to 3 s each on 4 vCPUs, summing to 89 s.", "Our DFT code, HSE06 single point of the perfect supercell for the step to the valence-band top (55 atoms, 1 k-point): 57 s on 16 vCPUs (Intel Xeon).", "Our DFT code, HSE06 single point with band edges for the step to the valence-band top (11 atoms, 100 k-points): 2.0 min on 16 vCPUs (Intel Xeon).", "Its runs, timed or not, include those on the perfect crystal, and the semilocal search for the defect's structures."]}}